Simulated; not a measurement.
{"formula": "CsK5O2I2", "space_group": "Cmmm", "property": "orbital make-up of the electronic states", "method": {"name": "r²SCAN+rVV10, with Löwdin's projections of the states", "program": "our DFT code", "known_error": "In our tests on 61 crystals, our DFT code and VASP agreed within 0.05 eV on a centre and 1 point on a share nine times in ten, but another choice of orbitals often changes a share by 10 to 60% of itself, and typically moves a centre by 0.1 eV, or by 0.3 for an early metal's d and 0.7 for a metal's p."}, "notes": ["Our DFT code projects the states on free atoms' orbitals, made orthogonal by Löwdin's method, and our own script averages over energy, so counts and shares are approximate.", "A shell's centre is the mean energy of the middle 80% of its filled states, over all its element's atoms, and its marks are the means around their 10% and 90% points. Its count includes its share of the bonds, so a formally empty shell has one too.", "What a shell has below the lowest energy that is counted, as in the 2s bands of N, O and F, is left out, so its count can be short.", "Energies are from the valence-band top, and states are counted down to −12 eV, or −17 for Cs 5p and K 3p. A shell may have gaps between its marks, so its centre is a mean and needn't be a level. Weight in a distant band can pull a mark far out, and the centre too.", "The shares of the highest filled and the lowest empty state are means over any states that are degenerate with them. Those within 0.3 eV can differ, since a flatter band nearby can outweigh that state.", "The empty d shell of Cs isn't projected on, so the other atoms' shares take in part of that weight.", "These states are calculated without spin–orbit coupling, which would split Cs 5p and I 5p.", "The remaining notes are on the crystal's structure and ground state.", "The gap in r²SCAN+rVV10 is typically 20 to 30% too narrow, by our tests."], "caution": "Some of these results are doubtful; see the notes after them.", "structure": {"cell": {"a": 10.596, "b": 10.985, "c": 5.285}, "sites": [["Cs", "2a", 0, 0, 0], ["K", "2b", 0.5, 0, 0], ["K", "4e", 0.25, 0.25, 0], ["K", "4j", 0, 0.2586, 0.5], ["O", "4i", 0, 0.2607, 0], ["I", "4h", 0.2604, 0, 0.5]], "relaxed_in": "r²SCAN+rVV10", "starting_structure": "a calculated one, made by putting other elements into a structure from the Materials Project or the Crystallography Open Database and relaxing it with the learned potential PET-OMat"}, "values": {"filled_shells": {"Cs 5p": {"electrons_per_atom": 5.9, "centre_eV": -9.23, "lower_mark_eV": -9.5, "upper_mark_eV": -8.7}, "K 3p": {"electrons_per_atom": 6.0, "centre_eV": -14.37, "lower_mark_eV": -14.7, "upper_mark_eV": -13.8}, "O 2p": {"electrons_per_atom": 5.4, "centre_eV": -0.67, "lower_mark_eV": -1.0, "upper_mark_eV": -0.2}, "I 5p": {"electrons_per_atom": 5.7, "centre_eV": -4.05, "lower_mark_eV": -4.3, "upper_mark_eV": -3.8}}, "shares_within_0.3_eV_of_the_valence_band_top_percent": {"O 2p": 91, "the rest": 8}, "shares_within_0.3_eV_of_the_conduction_band_bottom_percent": {"O 2p": 2, "I 5p": 1, "the rest": 97}, "shares_of_the_highest_filled_state_percent": {"O 2p": 94, "the rest": 6}, "shares_of_the_lowest_empty_state_percent": {"the rest": 100}}, "ground_state": {"method": "r²SCAN+rVV10", "program": "our DFT code", "energy_above_hull_meV_per_atom": 25, "magnetic_order": "none"}, "notes_on_the_results": {"notes": ["The highest energy at which Cs 5p holds most of the states is −8.75 eV, and the next band begins 4.30 eV above that. The highest energy at which K 3p holds most of the states is −13.40 eV, and the next band begins 3.90 eV above that.", "The rest of the states lies in shells that aren't named, such as most elements' outer s, or in no orbital, as between the atoms. At the conduction-band bottom it is so large that the named shells are a poor description. Most metals' empty p shells aren't projected on, so their neighbours' counts and shares take in part of that weight."]}, "run_times": {"this_property": ["Our DFT code, r²SCAN+rVV10 single point with density of states (10 atoms, 80 k-points, 704-point k-mesh for the density of states): 33 s on 16 vCPUs (Intel Xeon)."]}}